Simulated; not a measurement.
{"formula": "CaLaIr2Al", "space_group": "Imm2", "property": "optical response and colour of a metal", "method": {"name": "r²SCAN", "program": "dft", "known_error": "In our tests on 21 metals, its reflectance near 633 nm missed the measured one by 4 percentage points in the median, but by 19 to 28 in copper, TiN and AuAl₂, and in an earlier test by 38 in VN."}, "notes": ["The spectrum is that of independent particles, without local fields or spin–orbit coupling. The free electrons' damping isn't calculated, but taken as 0.1 eV. The transitions between bands are smeared by 0.1 eV, and their lifetimes, which would smooth peaks and dips, are left out.", "A reflectance is a flat surface's at normal incidence, and the colour is that of its mirror reflection in daylight. They and ε are means over polarisations. The film is free-standing and has that mean ε, and the sunlight is AM1.5G. The sphere is far smaller than the wavelength, and a value for a range is a mean over photon energy. The dip is the lowest clear local minimum from 390 to 750 nm, and its place is only rough.", "r²SCAN misplaces the f levels of La, so the transitions from or to them are unreliable.", "The lowest plasmon is taken as the first energy at which ε₁ rises through zero with an ε₂ under 2, or under 5 if that zero is sharp. The strongest peak of energy loss can lie far higher. Over 8 eV ε₁ often grazes zero, so the plasmon can be many eV wide, and another zero could have counted. Its energy hasn't been tested against measurement."], "values": {"unscreened_plasma_energy_of_free_electrons_eV": 3.66, "least_unscreened_plasma_energy_over_polarisations_eV": 2.48, "polarisation_of_plasmon_and_onset": "along a", "lowest_plasmon_eV": 12.32, "interband_onset_eV": null, "reflectance_percent": {"450 nm": 44, "550 nm": 45, "633 nm": 49, "650 nm": 50}, "permittivity_at_633_nm": {"ε1": 1.5, "ε2": 14}, "dip_in_reflectance": {"wavelength_nm": 480, "reflectance_percent": 43}, "interband_ε2": {"0.5 eV": 30, "0.75 eV": 37, "1 eV": 28, "1.25 eV": 25, "1.5 eV": 22, "2 eV": 14, "3 eV": 15, "5 eV": 7.0}, "colour_CIELAB": {"L*": 73, "a*": 3, "b*": 2, "C*": 4}, "sunlight_absorbed_by_an_opaque_piece_percent": 47, "daylight_through_a_10_nm_film_percent": 33, "width_of_hyperbolic_range_eV": 0.0, "absorption_of_a_small_sphere_in_water_um2_per_um3": {"400 to 700 nm": 15, "700 to 1350 nm": 5.6}, "mean_interband_ε2_from_800_to_2500_nm": 29}, "structure": {"cell": {"a": 4.039, "b": 5.865, "c": 9.021}, "sites": [["Ca", "2a", 0, 0, 0], ["La", "2a", 0, 0, 0.3937], ["Ir", "4d", 0, 0.2572, 0.7018], ["Al", "2b", 0, 0.5, 0.2008]], "relaxed_in": "r²SCAN", "starting_structure": "a calculated one from the Open Quantum Materials Database"}, "ground_state": {"method": "r²SCAN", "program": "dft", "energy_above_hull_meV_per_atom": 0, "magnetic_order": "none"}, "notes_on_the_results": {"notes": ["The free electrons' plasma energy is 3.66 eV (5.1 along a, 2.9 along b and 2.5 along c). The plasmon is given for light polarised along a, where the crystal conducts best. That polarisation's ε₁ first rises through zero at 2.51 eV, but with an ε₂ of 11 that is too damped to count as a plasmon. The lowest zero that is sharp, or has little loss, is the plasmon at 12.32 eV.", "Up to 8 eV, the mean ε₂ of the transitions between bands has local peaks of 37 at 0.7 eV and 16 at 3.2 eV. For light polarised along a, the ε₂ of the transitions between bands is already over 1 at 0.3 eV, the lowest energy that is looked at, so no onset is given. A clear window, in which it stays under 1 just above the plasmon, is looked for only where the plasmon lies under 5 eV.", "At 633 nm, by axis, ε is −8.0 + 14i along a, 5.5 + 17i along b and 6.9 + 11i along c. Depending on the polarisation, it reflects 62% along a, 47% along b and 38% along c, a contrast of 24 points.", "The absorption of a small sphere of it in water has no strong, clear peak between 0.5 and 5 eV, but rises to 75 μm² per μm³ by 5 eV. The sphere's plasmon needs ε₁ near −3.5 and a small ε₂.", "From 0.40 eV to 2.51 eV, ε₁ is negative for one polarisation and positive for another, and that is the widest of several such stretches. But to count as hyperbolic it has to be larger in size than ε₂ in both, and no such range is 0.05 eV wide. Within that stretch it comes nearest at 0.51 eV, where ε is −55 + 76i along a, 6.5 + 20i along b and 17 + 24i along c."]}, "run_times": {"this_property": ["r²SCAN single point with independent-particle optics (5 atoms, 576 k-points, 58 empty bands): 21 min on 4 vCPUs (AMD EPYC)."]}}